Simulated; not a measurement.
{"formula": "Rb3LiTl4Br8", "space_group": "C2/m", "property": "orbital make-up of the electronic states", "method": {"name": "r²SCAN+rVV10, with Löwdin's projections of the states", "program": "our DFT code", "known_error": "In our tests on 61 crystals, our DFT code and VASP agreed within 0.05 eV on a centre and 1 point on a share nine times in ten, but another choice of orbitals often changes a share by 10 to 60% of itself, and typically moves a centre by 0.1 eV, or by 0.3 for an early metal's d and 0.7 for a metal's p."}, "notes": ["Our DFT code projects the states on free atoms' orbitals, made orthogonal by Löwdin's method, and our own script averages over energy, so counts and shares are approximate.", "A shell's centre is the mean energy of the middle 80% of its filled states, over all its element's atoms, and its marks are the means around their 10% and 90% points. Its count includes its share of the bonds, so a formally empty shell has one too.", "Energies are from the valence-band top, and states are counted down to −17 eV. A shell may have gaps between its marks, so its centre is a mean and needn't be a level. Weight in a distant band can pull a mark far out, and the centre too.", "The shares of the highest filled and the lowest empty state are means over any states that are degenerate with them. Those within 0.3 eV can differ, since a flatter band nearby can outweigh that state.", "The rest of the states lies in shells that aren't named, such as most elements' outer s, or in no orbital, as between the atoms. Most metals' empty p shells aren't projected on, so their neighbours' counts and shares take in part of that weight.", "These states are calculated without spin–orbit coupling, which would split Br 4p, Rb 4p and Tl 6p.", "The remaining notes are on the crystal's structure and ground state.", "Without spin–orbit coupling, the gap in r²SCAN+rVV10 of a halide of Tl or Pb is typically about 10% too narrow.", "With spin–orbit coupling a gap in r²SCAN+rVV10 is usually too narrow, so it needn't be nearer the real one than the gap without."], "values": {"filled_shells": {"Rb 4p": {"electrons_per_atom": 6.0, "centre_eV": -9.5, "lower_mark_eV": -9.6, "upper_mark_eV": -9.4}, "Tl 6s": {"electrons_per_atom": 2.0, "centre_eV": -3.49, "lower_mark_eV": -4.6, "upper_mark_eV": -0.2}, "Tl 6p": {"electrons_per_atom": 0.8, "centre_eV": null, "lower_mark_eV": null, "upper_mark_eV": -1.4}, "Br 4p": {"electrons_per_atom": 5.6, "centre_eV": -1.46, "lower_mark_eV": -2.5, "upper_mark_eV": -0.6}}, "shares_within_0.3_eV_of_the_valence_band_top_percent": {"Br 4p": 69, "Tl 6s": 28, "the rest": 2}, "shares_within_0.3_eV_of_the_conduction_band_bottom_percent": {"Tl 6p": 74, "Br 4p": 8, "the rest": 18}, "shares_of_the_highest_filled_state_percent": {"Br 4p": 73, "Tl 6s": 26, "the rest": 1}, "shares_of_the_lowest_empty_state_percent": {"Tl 6p": 65, "Br 4p": 2, "the rest": 33}}, "structure": {"cell": {"a": 16.104, "b": 9.3, "c": 9.34, "beta": 124.78}, "sites": [["Rb", "2a", 0, 0, 0], ["Rb", "4e", 0.25, 0.25, 0], ["Li", "2b", 0, 0.5, 0], ["Tl", "2c", 0, 0, 0.5], ["Tl", "2d", 0, 0.5, 0.5], ["Tl", "4f", 0.25, 0.25, 0.5], ["Br", "4i", 0.2548, 0, 0.7509], ["Br", "4i", 0.2521, 0, 0.2563], ["Br", "8j", 0.0021, 0.2757, 0.2303]], "relaxed_in": "r²SCAN+rVV10", "starting_structure": "a calculated one from the Alexandria database"}, "ground_state": {"method": "r²SCAN+rVV10", "program": "our DFT code", "energy_above_hull_meV_per_atom": 66, "magnetic_order": "none"}, "notes_on_the_results": {"notes": ["Part of Tl 6p lies far down, among the s bands, which pull its lower mark down to −13.7 eV, and can pull its centre too, which comes out at −3.60 eV, so neither is given as a value.", "The highest energy at which Rb 4p holds most of the states is −9.39 eV, and the next band begins 4.70 eV above that."]}, "run_times": {"this_property": ["Our DFT code, r²SCAN+rVV10 single point with density of states (16 atoms, 4×4×4 k-mesh, 8×8×8 k-mesh for the density of states): 98 s on 16 vCPUs (Intel Xeon)."]}}